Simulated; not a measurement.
{"formula": "WMo3Se4S4", "space_group": "P-6m2", "property": "orbital make-up of the electronic states", "method": {"name": "r²SCAN+rVV10, with Löwdin's projections of the states", "program": "our DFT code", "known_error": "In our tests on 61 crystals, our DFT code and VASP agreed within 0.05 eV on a centre and 1 point on a share nine times in ten, but another choice of orbitals often changes a share by 10 to 60% of itself, and typically moves a centre by 0.1 eV, or by 0.3 for an early metal's d and 0.7 for a metal's p."}, "notes": ["Our DFT code projects the states on free atoms' orbitals, made orthogonal by Löwdin's method, and our own script averages over energy, so counts and shares are approximate.", "A shell's centre is the mean energy of the middle 80% of its filled states, over all its element's atoms, and its marks are the means around their 10% and 90% points. Its count includes its share of the bonds, so a formally empty shell has one too.", "Energies are from the valence-band top, and states are counted down to −17 eV. A shell may have gaps between its marks, so its centre is a mean and needn't be a level. Weight in a distant band can pull a mark far out, and the centre too.", "The shares of the highest filled and the lowest empty state are means over any states that are degenerate with them. Those within 0.3 eV can differ, since a flatter band nearby can outweigh that state.", "The rest of the states lies in shells that aren't named, such as most elements' outer s, or in no orbital, as between the atoms. Most metals' empty p shells aren't projected on, so their neighbours' counts and shares take in part of that weight.", "These states are calculated without spin–orbit coupling, which would split Se 4p and W 5d.", "The remaining notes are on the crystal's structure and ground state.", "With spin–orbit coupling a gap in r²SCAN+rVV10 is usually too narrow, so it needn't be nearer the real one than the gap without."], "caution": "The crystal's structure or ground state is in some doubt; see the notes after the results.", "structure": {"cell": {"a": 3.236, "c": 25.546}, "sites": [["W", "1a", 0, 0, 0], ["Mo", "1b", 0, 0, 0.5], ["Mo", "2h", "1/3", "2/3", 0.2501], ["Se", "2h", "1/3", "2/3", 0.0661], ["Se", "2h", "1/3", "2/3", 0.4342], ["S", "2g", 0, 0, 0.19], ["S", "2g", 0, 0, 0.3103]], "relaxed_in": "r²SCAN+rVV10", "starting_structure": "a calculated one from the Alexandria database"}, "values": {"filled_shells": {"W 5d": {"electrons_per_atom": 5.0, "centre_eV": -3.0, "lower_mark_eV": null, "upper_mark_eV": -0.7}, "Mo 4d": {"electrons_per_atom": 5.2, "centre_eV": -3.52, "lower_mark_eV": null, "upper_mark_eV": -1.1}, "Se 4p": {"electrons_per_atom": 4.2, "centre_eV": -3.48, "lower_mark_eV": -5.9, "upper_mark_eV": -1.2}, "S 3p": {"electrons_per_atom": 4.3, "centre_eV": -4.1, "lower_mark_eV": -6.3, "upper_mark_eV": -2.0}}, "shares_within_0.3_eV_of_the_valence_band_top_percent": {"W 5d": 45, "Mo 4d": 23, "Se 4p": 19, "S 3p": 8, "the rest": 5}, "shares_within_0.3_eV_of_the_conduction_band_bottom_percent": {"Mo 4d": 81, "S 3p": 13, "the rest": 6}, "shares_of_the_highest_filled_state_percent": {"Mo 4d": 35, "W 5d": 27, "S 3p": 16, "Se 4p": 15, "the rest": 7}, "shares_of_the_lowest_empty_state_percent": {"Mo 4d": 82, "S 3p": 11, "the rest": 7}}, "ground_state": {"method": "r²SCAN+rVV10", "program": "our DFT code", "energy_above_hull_meV_per_atom": 29, "magnetic_order": "none"}, "notes_on_the_results": {"notes": ["Part of W 5d lies far down, among the s bands, which pull its lower mark down to −8.1 eV, so that isn't given as a value.", "Part of Mo 4d lies far down, among the s bands, which pull its lower mark down to −8.5 eV, so that isn't given as a value.", "The remaining notes are on the crystal's structure and ground state.", "The crystal's relaxation began in space group P3m1 with 12 atoms in the primitive cell, and ended within 0.03 Å of the higher symmetry of space group P-6m2.", "Another structure of this formula, one from the Materials Project in space group P3m1, lies 15 meV per atom below the crystal.", "At its size, the gap in r²SCAN+rVV10 is typically 20 to 40% too narrow, by our tests, and can be under half the real one."]}, "run_times": {"this_property": ["Our DFT code, r²SCAN+rVV10 single point with density of states (12 atoms, 300 k-points, 1,200-point k-mesh for the density of states): 33 s on 16 vCPUs (AMD EPYC)."]}}